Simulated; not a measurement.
{"material": "amorphous SiO₂/largely crystalline HfO₂ with an oxide layer of 75% Na and 25% Ga", "family": "dipole layers between amorphous silica and largely crystalline hafnia", "design": {"dopant": "Ga", "codopant": "Na", "share": 75}, "added_cations_1e14_per_cm2": {"Ga": 1.81, "Na": 5.44}, "method": "Learned potentials made this structure. NEP89 quenched the two films, and PET-MAD relaxed them, and then, with every mass set to 25 u, melted the middle of the stack at 5000 K, held it at 3200 K for 4.5 ps, cooled it to 1400 K in 9 ps and then to 100 K, and relaxed it. r²SCAN at 500 eV (PAW, Γ point, dipole correction) then relaxed it for up to 12 steps, towards 0.12 eV/Å. Atoms tagged 0 stayed where the potentials put them, and those tagged 2 moved as one body. The undoped stacks' and crystalline oxides' values were calculated beforehand in the DFT code, with the same PAW files. A threshold shift is the vacuum step of a blank, which is the same stack with a layer of HfO₂, less this stack's.", "check_against_measurements": "This method missed its check: for six elements, differences between mean shifts were 0.32 V off, where 0.25 was allowed and predicting no change gives 0.44. That supports a large change's direction, and not its size. The other quantities are unchecked. No measured shift was compared for Ga. No measured shift was compared for Na.", "limits": "There is no silicon channel, gate metal or fixed charge, and the layer was put at the interface by hand. The potentials have no explicit long-range electrostatics. PET-MAD's energies favour large dipoles more than r²SCAN's do, so it probably exaggerates differences between layers. The slab's free faces can set its gap. The melt's height is fixed by an assumed volume for each oxide, which the added thickness mostly repeats.", "note": "This is one small glass. Its step scatters from glass to glass by 0.6 to 1.2 V, depending on the layer, so only the mean of many is a prediction. A state's shares are as the DFT code divides it among the atoms, and another division would give other shares.", "zero_of_the_shifts": "The blank only adds HfO₂ to HfO₂, which should shift nothing, yet its vacuum step lies 0.26 ± 0.05 V from that of the stack with no layer, for an unknown cause. So the zero of these shifts is unsure by about that much, and those from the blank were mostly more negative than the measured ones.", "threshold_shift_of_all_cells_V": {"mean": -1.174, "standard_error": 0.081, "cells": 125, "mean_from_the_stack_with_no_layer": -0.91}, "r2SCAN": {"vacuum_step_hafnia_less_silica_eV": 0.121, "slab_gap_eV": 3.717, "highest_filled_state_shares": {"O": 0.95, "Si": 0.0, "Hf": 0.04, "Ga": 0.0, "Na": 0.0}, "lowest_empty_state_shares": {"O": 0.62, "Si": 0.21, "Hf": 0.02, "Ga": 0.04, "Na": 0.11}, "threshold_shift_V": -0.855, "largest_force_left_eV_per_angstrom": 0.108, "dopants": {"Ga": {"effective_coordination_number": 3.46, "oxygen_bond_angstrom": 1.827, "share_of_its_oxygens_on_Si": 0.43, "share_of_its_oxygens_on_Hf": 0.57}, "Na": {"effective_coordination_number": 4.1, "oxygen_bond_angstrom": 2.32, "share_of_its_oxygens_on_Si": 0.48, "share_of_its_oxygens_on_Hf": 0.61}}, "Si_O_Si_bridges": 45, "oxygens_on_one_Si": 7, "O_O_bonds": 0}, "structure_from_the_learned_potentials": {"cell_angstrom": [10.5, 10.5, 28.0], "elements": "O O Si O O O O O O O Si O O O Si Si O O Si Si O O Si Si O O Si O Si Si O Si Si Si Si Si O Si Si O Si O Si O O O O O Si O O O O O O Si O O O O O O O Si O O Si O O O O O O Hf Hf Hf O O O Hf O O O O O Hf O O O Hf Hf Hf O O O Hf O O O O O Hf O O O O O O O Hf O O O O Hf O Hf O O Hf Hf O O O Hf O O O O O Hf O Hf Hf Hf Hf O Hf O O O Hf O Hf Ga O Ga Na O O Na O O Na Na Na O Na", "tags": "10100010110100101111011010000011100011111111101011110000100000100001011122112221211122111112122221211212212122121111121221112222222111121112222111111111111111", "positions_angstrom": [[8.608, 8.885, 10.03], [10.096, 2.97, 6.099], [1.226, 10.059, 11.326], [10.276, 7.886, 8.222], [8.275, 9.634, 7.578], [0.673, 5.413, 7.34], [8.309, 4.632, 10.526], [6.567, 9.819, 5.434], [1.033, 6.377, 9.841], [1.447, 1.132, 11.803], [7.968, 6.648, 6.448], [6.232, 6.088, 13.077], [10.433, 0.871, 7.643], [6.603, 4.826, 8.44], [6.425, 7.216, 11.985], [10.237, 1.318, 6.088], [0.936, 3.258, 13.622], [6.76, 2.184, 12.944], [7.191, 1.477, 11.561], [1.978, 5.665, 10.959], [8.426, 7.992, 5.592], [3.472, 2.24, 11.13], [4.801, 2.452, 10.224], [3.906, 7.888, 7.998], [3.302, 6.598, 11.161], [9.047, 0.356, 5.464], [1.273, 0.52, 8.474], [5.052, 3.951, 6.618], [8.095, 9.594, 5.966], [8.754, 8.41, 8.53], [5.629, 3.868, 10.616], [3.736, 8.156, 11.032], [1.819, 2.6, 10.65], [2.573, 0.771, 5.934], [4.541, 2.48, 7.069], [5.128, 10.182, 6.099], [2.555, 9.126, 11.674], [9.134, 5.382, 15.529], [8.709, 9.245, 11.58], [7.902, 7.97, 12.266], [6.749, 4.932, 10.033], [5.144, 8.28, 11.899], [1.188, 4.836, 13.903], [2.359, 4.197, 10.484], [1.269, 5.634, 12.429], [2.347, 10.496, 7.37], [5.864, 1.28, 10.617], [4.578, 6.407, 7.849], [9.286, 3.339, 10.071], [0.175, 3.146, 10.86], [6.476, 6.447, 10.549], [8.302, 2.122, 10.522], [7.896, 7.128, 8.017], [5.435, 1.147, 6.781], [3.135, 2.264, 6.273], [9.962, 4.317, 7.061], [7.888, 0.052, 11.976], [4.354, 2.448, 8.675], [2.32, 7.533, 7.759], [6.473, 6.124, 6.09], [8.878, 5.3, 6.338], [1.109, 0.936, 5.253], [4.035, 8.515, 9.494], [0.96, 6.769, 8.234], [9.624, 3.639, 8.508], [4.681, 8.892, 6.984], [5.628, 5.337, 7.241], [1.74, 1.892, 9.187], [3.78, 10.468, 5.175], [10.324, 9.391, 11.99], [3.742, 2.716, 14.183], [1.023, 9.989, 9.712], [5.802, 5.654, 20.815], [7.057, 2.152, 22.396], [6.02, 1.865, 14.934], [5.733, 2.237, 18.685], [8.525, 5.656, 21.001], [5.803, 2.153, 20.814], [5.765, 0.403, 22.771], [3.531, 7.474, 16.873], [5.763, 7.409, 22.77], [10.004, 9.338, 16.908], [1.682, 4.033, 18.423], [1.746, 0.476, 14.673], [0.51, 3.905, 22.762], [9.641, 7.404, 21.289], [2.52, 2.207, 16.742], [9.943, 0.298, 19.113], [5.567, 4.18, 15.075], [3.119, 0.147, 16.23], [8.615, 3.572, 17.644], [7.059, 9.151, 22.396], [7.747, 1.125, 15.619], [3.277, 2.155, 21.01], [5.805, 9.149, 20.813], [9.639, 3.904, 21.288], [0.511, 0.404, 22.763], [4.305, 7.387, 19.146], [8.527, 9.153, 21.002], [9.701, 4.071, 19.198], [1.934, 0.102, 18.059], [4.389, 7.407, 21.3], [4.367, 9.257, 17.275], [8.206, 7.402, 22.819], [2.951, 3.904, 22.822], [1.712, 7.288, 17.974], [5.763, 3.907, 22.771], [4.78, 0.34, 14.984], [8.204, 3.904, 22.815], [1.802, 9.153, 22.396], [6.838, 4.304, 18.056], [0.509, 7.404, 22.763], [2.557, 8.728, 15.657], [9.779, 5.54, 17.028], [5.486, 5.646, 18.709], [4.082, 5.436, 17.205], [1.173, 2.09, 18.346], [0.553, 5.648, 20.806], [2.367, 5.061, 14.96], [1.803, 5.652, 22.395], [7.058, 5.654, 22.396], [9.931, 7.426, 19.195], [4.584, 3.79, 19.258], [5.116, 2.304, 16.762], [9.64, 0.405, 21.29], [3.275, 9.157, 21.01], [2.95, 0.405, 22.825], [3.275, 5.656, 21.009], [0.55, 2.152, 20.808], [8.206, 0.403, 22.818], [4.391, 0.405, 21.302], [10.113, 2.112, 17.123], [8.714, 0.389, 17.312], [0.579, 9.094, 18.595], [5.725, 8.994, 18.712], [4.391, 3.907, 21.299], [10.275, 5.572, 14.368], [3.681, 3.795, 16.029], [7.939, 6.434, 15.305], [0.552, 9.15, 20.808], [8.523, 2.153, 21.002], [1.804, 2.154, 22.394], [2.949, 7.404, 22.824], [0.596, 5.684, 18.669], [2.2, 1.886, 13.689], [7.31, 9.691, 17.826], [6.164, 5.934, 14.964], [9.682, 2.138, 14.69], [6.656, 7.185, 18.358], [8.576, 3.878, 15.573], [0.541, 9.045, 14.888], [4.967, 7.179, 15.452], [7.699, 1.898, 18.345], [8.463, 7.629, 17.348], [9.322, 5.953, 12.242], [4.954, 4.104, 12.829], [4.909, 0.47, 19.186], [4.44, 8.832, 14.087]]}, "structure_after_r2SCAN": {"cell_angstrom": [10.5, 10.5, 28.0], "elements": "O O Si O O O O O O O Si O O O Si Si O O Si Si O O Si Si O O Si O Si Si O Si Si Si Si Si O Si Si O Si O Si O O O O O Si O O O O O O Si O O O O O O O Si O O Si O O O O O O Hf Hf Hf O O O Hf O O O O O Hf O O O Hf Hf Hf O O O Hf O O O O O Hf O O O O O O O Hf O O O O Hf O Hf O O Hf Hf O O O Hf O O O O O Hf O Hf Hf Hf Hf O Hf O O O Hf O Hf Ga O Ga Na O O Na O O Na Na Na O Na", "tags": "10100010110100101111011010000011100011111111101011110000100000100001011122112221211122111112122221211212212122121111121221112222222111121112222111111111111111", "positions_angstrom": [[8.602, 8.911, 10.012], [10.096, 2.97, 6.099], [1.222, 10.064, 11.301], [10.276, 7.886, 8.222], [8.275, 9.634, 7.578], [0.673, 5.413, 7.34], [8.288, 4.623, 10.524], [6.567, 9.819, 5.434], [1.031, 6.348, 9.82], [1.396, 1.138, 11.716], [7.968, 6.648, 6.448], [6.316, 6.011, 12.96], [10.433, 0.871, 7.643], [6.603, 4.826, 8.44], [6.424, 7.207, 11.933], [10.237, 1.318, 6.088], [0.885, 3.291, 13.626], [6.814, 2.245, 12.875], [7.206, 1.487, 11.517], [1.966, 5.646, 10.949], [8.426, 7.992, 5.592], [3.47, 2.202, 11.111], [4.797, 2.446, 10.228], [3.906, 7.888, 7.998], [3.298, 6.583, 11.109], [9.047, 0.356, 5.464], [1.273, 0.52, 8.474], [5.052, 3.951, 6.618], [8.095, 9.594, 5.966], [8.754, 8.41, 8.53], [5.607, 3.876, 10.609], [3.724, 8.142, 11.011], [1.807, 2.565, 10.653], [2.573, 0.771, 5.934], [4.541, 2.48, 7.069], [5.128, 10.182, 6.099], [2.549, 9.117, 11.646], [9.097, 5.398, 15.451], [8.708, 9.252, 11.569], [7.882, 7.985, 12.228], [6.732, 4.933, 10.035], [5.136, 8.256, 11.865], [1.16, 4.873, 13.882], [2.364, 4.169, 10.517], [1.263, 5.651, 12.41], [2.347, 10.496, 7.37], [5.873, 1.276, 10.588], [4.578, 6.407, 7.849], [9.285, 3.345, 10.068], [0.172, 3.17, 10.848], [6.468, 6.474, 10.474], [8.311, 2.109, 10.463], [7.896, 7.128, 8.017], [5.435, 1.147, 6.781], [3.135, 2.264, 6.273], [9.962, 4.317, 7.061], [7.901, 0.068, 11.954], [4.354, 2.448, 8.675], [2.32, 7.533, 7.759], [6.473, 6.124, 6.09], [8.878, 5.3, 6.338], [1.109, 0.936, 5.253], [4.042, 8.529, 9.48], [0.96, 6.769, 8.234], [9.624, 3.639, 8.508], [4.681, 8.892, 6.984], [5.628, 5.337, 7.241], [1.73, 1.903, 9.159], [3.78, 10.468, 5.175], [10.323, 9.391, 11.969], [3.704, 2.82, 14.158], [1.031, 9.964, 9.682], [5.943, 5.619, 20.633], [7.198, 2.117, 22.214], [5.961, 1.955, 14.838], [5.826, 2.218, 18.537], [8.666, 5.621, 20.819], [5.944, 2.118, 20.632], [5.906, 0.368, 22.589], [3.606, 7.463, 16.664], [5.904, 7.374, 22.588], [10.074, 9.314, 16.724], [1.857, 4.075, 17.886], [1.758, 0.388, 14.483], [0.651, 3.87, 22.58], [9.782, 7.369, 21.107], [2.451, 2.103, 16.496], [10.026, 0.297, 18.919], [5.563, 4.184, 15.02], [3.114, 0.102, 16.089], [8.71, 3.528, 17.516], [7.2, 9.116, 22.214], [7.676, 1.113, 15.496], [3.418, 2.12, 20.828], [5.946, 9.114, 20.63], [9.781, 3.869, 21.106], [0.652, 0.369, 22.581], [4.427, 7.378, 19.032], [8.668, 9.118, 20.82], [10.014, 3.879, 18.978], [1.984, 0.113, 17.936], [4.53, 7.372, 21.118], [4.422, 9.248, 17.077], [8.348, 7.367, 22.637], [3.093, 3.869, 22.64], [1.811, 7.266, 17.813], [5.905, 3.872, 22.589], [4.736, 0.416, 14.835], [8.345, 3.869, 22.632], [1.943, 9.118, 22.214], [6.992, 4.276, 18.08], [0.651, 7.369, 22.581], [2.549, 8.702, 15.521], [9.774, 5.536, 16.936], [5.568, 5.63, 18.535], [4.175, 5.477, 17.066], [1.16, 2.1, 18.142], [0.694, 5.613, 20.624], [2.324, 5.114, 14.948], [1.944, 5.617, 22.213], [7.2, 5.619, 22.214], [10.041, 7.387, 19.007], [4.641, 3.762, 19.066], [5.072, 2.328, 16.679], [9.781, 0.37, 21.108], [3.416, 9.122, 20.828], [3.092, 0.37, 22.643], [3.417, 5.621, 20.827], [0.691, 2.117, 20.626], [8.347, 0.368, 22.636], [4.532, 0.37, 21.119], [10.14, 2.06, 16.877], [8.755, 0.355, 17.112], [0.647, 9.091, 18.415], [5.77, 8.984, 18.522], [4.532, 3.872, 21.117], [10.242, 5.609, 14.307], [3.57, 3.802, 16.077], [7.919, 6.45, 15.194], [0.693, 9.114, 20.626], [8.664, 2.118, 20.82], [1.945, 2.119, 22.212], [3.09, 7.369, 22.641], [0.72, 5.674, 18.469], [2.166, 1.962, 13.802], [7.454, 9.636, 17.804], [6.144, 5.924, 14.866], [9.474, 2.156, 14.403], [6.549, 7.166, 17.806], [8.549, 3.889, 15.476], [0.553, 8.981, 14.691], [4.874, 7.164, 15.113], [7.778, 1.861, 18.164], [8.539, 7.631, 17.227], [9.129, 5.888, 12.332], [4.789, 4.239, 12.785], [4.999, 0.439, 19.002], [4.382, 8.942, 13.92]]}, "run_times": ["melt and quench of 2 cells with the learned potential PET-MAD, 64 runs (158 atoms): 2,685 to 6,241 s each on 4 vCPUs (AMD EPYC, Intel Xeon).", "r²SCAN relaxation, 125 runs (158 atoms): 138 to 780 s each on 16 vCPUs (AMD EPYC, Intel Xeon).", "HSE06 single point, 4 runs (158 atoms): 514 to 1,085 s each on 16 vCPUs (AMD EPYC, Intel Xeon)."]}